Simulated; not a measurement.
{"formula": "Sc6InAs2Te3", "space_group": "C2/m", "property": "electric field gradients and quadrupole couplings", "method": {"name": "r²SCAN", "program": "dft", "known_error": "In our tests on 74 crystals, 83 quadrupole couplings of various elements lay typically 10% from the measured ones, and within 25% four times in five, though small ones can be far off."}, "notes": ["The gradients are for atoms at rest. Vzz is the tensor's principal value of largest size. A coupling is the size of eQVzz/h, for the isotope's tabulated quadrupole moment Q (Stone, IAEA, INDC(NDS)-0833, 2021). A site's number counts its element's sites in the structure's order.", "Spin–orbit coupling is left out, which can move the gradients at and beside In and Te. In our tests it moved some heavy elements' by next to nothing, and Bi's in Bi₂Se₃ by over half."], "caution": "Some of these results are doubtful; see the notes after them.", "structure": {"cell": {"a": 17.794, "b": 4, "c": 8.265, "beta": 103.85}, "sites": [["Sc", "4i", 0.1658, 0, 0.1091], ["Sc", "4i", 0.1757, 0, 0.5663], ["Sc", "4i", 0.4913, 0, 0.7488], ["In", "2a", 0, 0, 0], ["As", "4i", 0.3319, 0, 0.662], ["Te", "2c", 0, 0, 0.5], ["Te", "4i", 0.3345, 0, 0.1675]], "relaxed_in": "r²SCAN", "starting_structure": "a calculated one from the Alexandria database"}, "values": {"sites": {"Sc1": {"Vzz_1e21_V_per_m2": -1.47, "asymmetry": 0.06, "isotope": "45Sc", "quadrupole_coupling_size_MHz": 7.8, "highest_NQR_line_MHz": 1.67}, "Sc2": {"Vzz_1e21_V_per_m2": 0.21, "asymmetry": 0.27, "isotope": "45Sc", "quadrupole_coupling_size_MHz": 1.12, "highest_NQR_line_MHz": 0.239}, "Sc3": {"Vzz_1e21_V_per_m2": 1.27, "asymmetry": 0.03, "isotope": "45Sc", "quadrupole_coupling_size_MHz": 6.77, "highest_NQR_line_MHz": 1.45}, "In": {"Vzz_1e21_V_per_m2": 8.96, "asymmetry": 0.46, "isotope": "115In", "quadrupole_coupling_size_MHz": 167, "highest_NQR_line_MHz": 27.4}, "As": {"Vzz_1e21_V_per_m2": 0.69, "asymmetry": 0.97, "isotope": "75As", "quadrupole_coupling_size_MHz": 5.19, "highest_NQR_line_MHz": 2.98}, "Te1": {"Vzz_1e21_V_per_m2": 4.67, "asymmetry": 0.24}, "Te2": {"Vzz_1e21_V_per_m2": 3.9, "asymmetry": 0.02}}}, "ground_state": {"method": "r²SCAN", "program": "dft", "energy_above_hull_meV_per_atom": 84, "magnetic_order": "none"}, "notes_on_the_results": {"notes": ["By Löwdin's projections, As's p orbital along the axis of Vzz holds 1.41 electrons, and the two across it 1.39 each on average. These counts move charge from anions to cations, so they compare only between sites with like neighbours, and to about 0.03 electron. In our tests an imbalance of under 0.2 electron followed the gradient poorly.", "At Sc1, Sc2, Sc3, In, Te1 and Te2, a coarser mesh of k-points may change the gradient by up to a quarter, or by 0.04 × 10²¹ V/m² where it is small.", "Where the asymmetry is near 1, Vzz's sign and axis say little."]}, "run_times": {"this_property": ["r²SCAN single point with electric field gradients, 2 runs (12 atoms): 20 s (288 k-points) and 37 s (756 k-points) on 16 vCPUs (Intel Xeon).", "r²SCAN single point (12 atoms, 288 k-points): 27 s on 16 vCPUs (Intel Xeon).", "Together these used 22 vCPU-minutes."]}}